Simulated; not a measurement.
{"formula": "NaAg2PO4", "space_group": "I-42m", "property": "Bader charges", "method": {"name": "r²SCAN, with Bader's analysis of the density", "program": "our DFT code", "known_error": "In our tests on over 100 crystals, our DFT code's and VASP's mean charges of an element differed by 0.01 e in the median, and by about 0.3 e at most, in perchlorates, where our DFT code's match a calculation with all the electrons."}, "notes": ["A Bader charge is not an oxidation state: in a salt it's usually smaller, and in an alloy it also counts how the atoms share the space.", "Our own script averages the atoms' charges, and gives any maximum of the density on a bond between two like atoms of a non-metal or metalloid to those atoms.", "The remaining notes are on the crystal's structure and ground state.", "r²SCAN puts Cu's and Ag's filled d levels too high, so such a compound's gap is typically 0.8 to 1.5 eV too narrow, and can close."], "values": {"mean_charges_e": {"Na": 0.9, "Ag": 0.65, "P": 3.83, "O": -1.51}, "mean_basin_volumes_Å3": {"Na": 8.9, "Ag": 18.7, "P": 2.9, "O": 14.3}}, "structure": {"cell": {"a": 5.986, "c": 5.937}, "sites": [["Na", "2a", 0, 0, 0], ["Ag", "4d", 0, 0.5, 0.25], ["P", "2b", 0, 0, 0.5], ["O", "8i", 0.1489, 0.1489, 0.3475]], "relaxed_in": "r²SCAN", "starting_structure": "a calculated one from the Open Quantum Materials Database"}, "ground_state": {"method": "r²SCAN", "program": "our DFT code", "energy_above_hull_meV_per_atom": 32, "magnetic_order": "none"}, "run_times": {"this_property": ["Our DFT code, r²SCAN single point with Bader charges (8 atoms, 7×7×7 k-mesh): 18 s on 4 vCPUs (Intel Xeon)."]}}